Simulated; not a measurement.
{"formula": "Co2Ni2Ga", "space_group": "R-3m", "property": "orbital make-up of the electronic states", "method": {"name": "r²SCAN, with Löwdin's projections of the states", "program": "our DFT code", "known_error": "In our tests on 61 crystals, our DFT code and VASP agreed within 0.05 eV on a centre and 1 point on a share nine times in ten, but another choice of orbitals often changes a share by 10 to 60% of itself, and typically moves a centre by 0.1 eV, or by 0.3 for an early metal's d and 0.7 for a metal's p."}, "notes": ["Our DFT code projects the states on free atoms' orbitals, made orthogonal by Löwdin's method, and our own script averages over energy, so counts and shares are approximate.", "A shell's centre is the mean energy of the middle 80% of its filled states, over all its element's atoms, and its marks are the means around their 10% and 90% points. Its count includes its share of the bonds, so a formally empty shell has one too.", "Energies are from the Fermi level, and states are counted down to −12 eV, or −17 for Ga 4s and Ga 4p. A shell may have gaps between its marks, so its centre is a mean and needn't be a level. Weight in a distant band can pull a mark far out, and the centre too.", "Densities of states are of both spins, and are converged to about 5%, except beside narrow peaks and in dips. Those at the Fermi level are averaged over about 0.1 eV, so beside a steep edge they take in its tail.", "The rest of the states lies in shells that aren't named, such as most elements' outer s, or in no orbital, as between the atoms. Most metals' empty p shells aren't projected on, so their neighbours' counts and shares take in part of that weight.", "The remaining notes are on the crystal's structure and ground state.", "r²SCAN puts the magnetic metals Cr, Fe and Co too low in energy beside many of their compounds, so one that has been made can seem unstable, most of all where that element is among its competing phases.", "r²SCAN can give a metal moments that are too large, or that the real one lacks, and can choose the wrong order."], "caution": "The crystal's structure or ground state is in some doubt; see the notes after the results.", "structure": {"cell": {"a": 3.978, "c": 12.423}, "sites": [["Co", "6c", 0, 0, 0.1962], ["Ni", "6c", 0, 0, 0.3997], ["Ga", "3a", 0, 0, 0]], "relaxed_in": "r²SCAN", "starting_structure": "a calculated one from the Alexandria database"}, "values": {"filled_shells": {"Co 3d": {"electrons_per_atom": 7.7, "centre_eV": -3.04, "lower_mark_eV": -4.9, "upper_mark_eV": -0.9}, "Ni 3d": {"electrons_per_atom": 8.9, "centre_eV": -1.98, "lower_mark_eV": -3.8, "upper_mark_eV": -0.6}, "Ga 4s": {"electrons_per_atom": 1.3, "centre_eV": -7.87, "lower_mark_eV": -9.9, "upper_mark_eV": -3.4}, "Ga 4p": {"electrons_per_atom": 2.8, "centre_eV": -4.22, "lower_mark_eV": -6.9, "upper_mark_eV": -1.4}}, "states_at_the_fermi_level_per_eV_per_atom": 0.55, "mean_states_per_eV_per_atom_in_ranges_from_the_fermi_level": {"−1.5 to 0 eV": 1.28, "−0.3 to 0 eV": 0.71, "0 to 0.3 eV": 0.56, "0 to 1.5 eV": 0.74}, "shares_at_the_fermi_level_percent": {"Ni 3d": 43, "Co 3d": 42, "Ga 4p": 7, "Ga 4s": 1, "the rest": 7}, "states_at_the_fermi_level_per_eV_per_atom_of_its_element": {"Co 3d": 0.58, "Ni 3d": 0.6, "Ga 4s": 0.024, "Ga 4p": 0.2}}, "ground_state": {"method": "r²SCAN", "program": "our DFT code", "energy_above_hull_meV_per_atom": 94, "magnetic_order": "antiferromagnetic"}, "notes_on_the_results": {"notes": ["Within 1.5 eV of the Fermi level the density of states, per eV and atom and averaged over about 0.1 eV, is highest (2.04) at −1.45 eV. Within 1.5 eV of the Fermi level it is lowest (0.42) at the upper end of that range.", "The remaining notes are on the crystal's structure and ground state.", "The crystal's relaxation moved far from the starting structure.", "The crystal's relaxation began in space group C2/m with 5 atoms in the primitive cell, and ended within 0.03 Å of the higher symmetry of space group R-3m."]}, "run_times": {"this_property": ["Our DFT code, r²SCAN single point with density of states (10 atoms, 11×11×11 k-mesh, 20×20×20 k-mesh for the density of states, spin-polarised): 2.7 min on 16 vCPUs (AMD EPYC)."]}}